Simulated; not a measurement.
{"defect": "a vacancy of Ga", "place": "6.3 Å into the GaN from interface 1, GaN(1-100) under SiO₂", "stack": "SiO₂ on GaN(1-100)", "series": ["the Ga vacancy in a stack of SiO₂ on GaN(1-100), by its depth at interface 1, GaN(1-100) under SiO₂"], "model": "The clean cell has 269 atoms and is 12.7 × 10.4 Å in the plane. It repeats 13 Å of GaN and 12 Å of amorphous SiO₂, with no vacuum. In the plane the GaN has r²SCAN's lattice constant (a = 3.184 Å). The film is one small, fully bonded network of about 2.2 g/cm³, which stands in for the glass. Each face has seven Ga–O and seven N–Si bonds to the film. The cell is one of 48 networks that were annealed by switching bonds under a model of springs, with four H atoms on chosen sorts of site. The learned potential PET-MAD relaxed the lowest, and r²SCAN chose among eight for a low energy, a clean gap, a small field in the channel and a usual density. The cell was aged until 47 anneals and pushes with PET-MAD proposed nothing that r²SCAN put 0.01 eV lower. r²SCAN then relaxed its atoms and its period. A real interface has many local structures, and this is only one.", "method": "Plane-wave PAW DFT in our DFT code, with waves that fade out about a cutoff of 510 eV and end at 561, the one k-point (¼, ¼, ¼) and 0.01 eV of Gaussian smearing. The meta-GGA r²SCAN and the screened hybrid HSE06 each relaxed all the atoms, at a fixed lattice. The learned potential PET-MAD, which knows no charge, relaxed 86 starts near this site and proposed 28 forms. Rough neutral single points, and then the relaxed states' orbitals, suggested which charges could be stable with the Fermi level between about -0.2 and 3.5 eV on HSE06's scale below. No charge past ±4 was tried, nor past ±2 in a cell that differs from the clean one only by an O atom or an added H. r²SCAN relaxed the likeliest forms, and some that were built by rule, with the charge +4, +3, +2, +1, 0, −1, −2 or −3. In each charge that it held, it also relaxed any new form among the lowest two that another learned potential found from those forms and 32 or more distortions. That search had two rounds, whose starts and forms are counted together, repeats included. The second had more and other distortions, and handed up to twice as many forms to r²SCAN. HSE06 relaxed the lowest of them and further starts, with the charge +4, +3, +2, +1, 0, −1, −2 or −3. Each charge's lowest state was then solved again, in every functional, with a free spin and a search for lower electronic states. A charge counts only if it stays at the defect. Its periodic images are removed by this study's own solution of Komsa and Pasquarello's model, with a Gaussian charge and a fitted dipole between layers of calculated permittivity, lined up at the far atoms. As a check, HSE06 relaxed each state again in a cell of twice the area, without that search. A layer's band edges are calculated apart, in the same functional on a k-mesh, and lined up by the potential at its inner atoms. They are the bulk material's, and lack a thin layer's confinement, though a monolayer's are those of the lone sheet. A crystal's have r²SCAN's shift from spin–orbit coupling, which nothing else has, and a glass's lie in the tails of its bands. No energy has vibrations or temperature.", "known_errors": "Against 10 measured levels of dangling bonds at Si and SiC under SiO₂, HSE06 was 0.58 eV off on average (28% of the gap). That failed our check, as it did no better between like cases than predicting no change. On Si its +1/0 levels were on average 0.31 eV too low (28%), and its 0/−1 levels 0.13 eV too high (12%). On SiC those of a C adatom over a second-layer C, which may not be the measured centre, were 2.01 eV too high (62%). On the hollow site, which was tried afterwards, its +1/0 level was 0.43 eV too low (13%), and its 0/−1 level 0.92 eV too high (28%). Against 46 measured levels of main-group defects in bulk crystals, placed in the middle of such stacks' channels, HSE06 gave a value for 43, and was 0.13 eV off on average (7% of the gap). That missed our marks, but beat predicting no change between like cases. Against 24 measured levels of transition metals placed likewise, HSE06 was 0.18 eV off on average (13% of the gap). That passed our check. Against 9 measured levels in insulators, which are less surely assigned, HSE06 gave a value for 7, and was 0.54 eV off on average (8% of the insulator's calculated gap), mostly too low. That missed our marks, but beat predicting no change between like cases. Against 36 measured valence offsets at insulators, HSE06 was 0.73 eV off on average (36% of their size), mostly too low. That missed our marks, but beat predicting no change between like cases. HSE06's isotropic hyperfine couplings were a median of 22% from 9 measured ones. That missed our marks, but beat predicting no change between like cases. A 4×4 k-mesh moved r²SCAN's formation energies of seven defects by up to 0.03 eV (about 1%) in a stack on Si that is 12 Å wide, and a Si vacancy's by 0.18 eV (about 5%) in one of 11 Å. The search for forms had one round unless the method says two, and it can miss a lower one, above all in a glass. After one round, a harder search put some charge over 0.1 eV lower in r²SCAN in 18 of 70 random defects, by 0.55 eV on average (19% of those formation energies) and up to 1.3. After two, a third round did so in 8 of 50 others, by 0.47 eV on average (23% of those formation energies) and up to 1.0. A state with fewer than two unpaired electrons had our DFT code's light search for lower electronic states, and its standard one lowered none of 180 such states. In 139 defects, VASP's r²SCAN levels on the same structures differed by 0.02 eV on average (0.8% of the first layer's HSE06 gap).", "notes": ["In HSE06's charge +4, +3 and +2 a neighbouring N has moved into the vacant site and left its own, which makes another defect. So a level between such a charge and another joins two different defects.", "In charge +4 and +2 the atoms ended in different forms in HSE06 and r²SCAN, so part of their difference is one of structure.", "HSE06's charge +1 has opposed spins, and is a broken-symmetry state.", "At a level outside the gap of GaN, one of the two charges would in time give its carrier to those bands. It stays at the defect here, since this thin cell's gap is wider or its own atoms hold it."], "conventions": "Edges, levels and orbitals count from each functional's own valence edge of GaN, where that layer comes nearest to the defect. A formation energy has the Fermi level there, and exchanges atoms with α-Ga. A solid element has its r²SCAN structure, a dense k-mesh, and no spin unless it's Cr, Mn, Fe, Co or Ni. A hybrid's energy for a metal is a doubtful zero, as the program often warned there of an unstable state, and its search lowered Co and Ni by 0.1 to 0.3 eV an atom. Atoms keep their numbers in the clean stack. The near atoms' places count from the defect's centre, with z across the layers. Each is at its periodic image nearest that, so a bond may cross the cell's edge. An IAO charge is an atom's charge in our DFT code's intrinsic atomic orbitals. A distortion includes any shift of whole layers against each other, which so small a cell can exaggerate.", "the_site_in_the_clean_stack_in_HSE06": {"atoms": [{"atom": "Ga86", "bonds_angstrom": ["N 1.940", "N 1.949", "N 1.954", "N 1.955"], "bond_angles_degrees": [107.3, 109.0, 109.9, 109.9, 110.1, 110.5], "iao_charge": 0.85}], "distances_between_its_neighbours_angstrom": [3.14, 3.17, 3.2, 3.2, 3.2, 3.2]}, "band_edges_eV": {"HSE06": {"GaN": {"valence": 0.0, "conduction": 3.21}, "amorphous SiO₂": {"valence": -0.89, "conduction": 6.58}}, "HISS": {"GaN": {"valence": 0.0, "conduction": 4.06}, "amorphous SiO₂": {"valence": -1.15, "conduction": 7.39}}, "TASK": {"GaN": {"valence": 0.0, "conduction": 3.11}, "amorphous SiO₂": {"valence": -0.74, "conduction": 7.75}}, "r²SCAN": {"GaN": {"valence": 0.0, "conduction": 2.36}, "amorphous SiO₂": {"valence": -0.61, "conduction": 5.75}}, "G₀W₀ from HSE06, in the bulk crystal, on HSE06's scale, with no like correction to the defect's levels": {"known_error": "G₀W₀'s edges aren't shown to be better than the hybrids'. It has no vertex terms or vibrations, its gap of Si is 1.41 eV, or 26% over the 1.12 measured at room temperature, and a start from r²SCAN made seven crystals' gaps 6 to 15% narrower.", "GaN": {"valence": -0.8, "conduction": 3.11}}}, "lowest held charges as the Fermi level rises through the gap of GaN": {"HSE06": ["+3", "0", "−1", "−2", "−3"], "HISS": ["+4", "+3", "+1", "0", "−1", "−2", "−3"], "TASK": ["+3", "0", "−1", "−2", "−3"], "r²SCAN": ["+3", "0", "−1", "−2", "−3"]}, "charge_transition_levels": [{"charges": "+4/+3", "eV": {"HSE06": 0.0, "HISS": 0.3, "TASK": -0.86, "r²SCAN": -0.53}, "against GaN": {"in the gap": ["HSE06", "HISS"], "under the valence edge": ["TASK", "r²SCAN"]}, "in_HSE06": {"both_charges_can_be_the_lowest": true, "mass_weighted_distortion_angstrom_root_u": 7.5, "note": "The two charges differ in their bonds, so the distortion and any relaxation energy include that rebonding, which may have a barrier.", "from the edges of GaN, eV": {"over_valence": 0.0, "under_conduction": 3.21}, "from the edges of amorphous SiO₂, eV": {"over_valence": 0.89, "under_conduction": 6.58}, "at the fixed atoms of charge +4": {"vertical_level_eV": 1.14, "relaxation_energy_eV": 1.14}, "at the fixed atoms of charge +3": {"vertical_level_eV": -0.69, "relaxation_energy_eV": 0.69}, "eV in a cell of twice the area": 0.0}}, {"charges": "+3/+2", "eV": {"HSE06": 0.91, "HISS": 1.33, "TASK": 0.83, "r²SCAN": 0.38}, "against GaN": {"in the gap": ["HSE06", "HISS", "TASK", "r²SCAN"]}, "in_HSE06": {"both_charges_can_be_the_lowest": false, "mass_weighted_distortion_angstrom_root_u": 11.6, "note": "The two charges differ in their bonds, so the distortion and any relaxation energy include that rebonding, which may have a barrier.", "from the edges of GaN, eV": {"over_valence": 0.91, "under_conduction": 2.3}, "from the edges of amorphous SiO₂, eV": {"over_valence": 1.8, "under_conduction": 5.67}, "at the fixed atoms of charge +3": {"vertical_level_eV": 2.0, "relaxation_energy_eV": 1.09}, "at the fixed atoms of charge +2": {"vertical_level_eV": -0.33, "relaxation_energy_eV": 1.24}, "eV in a cell of twice the area": 0.92}}, {"charges": "+3/0", "eV": {"HSE06": 0.86, "HISS": 1.09, "TASK": 0.13, "r²SCAN": 0.13}, "against GaN": {"in the gap": ["HSE06", "HISS", "TASK", "r²SCAN"]}, "in_HSE06": {"both_charges_can_be_the_lowest": true, "mass_weighted_distortion_angstrom_root_u": 12.3, "note": "The two charges differ in their bonds, so the distortion and any relaxation energy include that rebonding, which may have a barrier.", "from the edges of GaN, eV": {"over_valence": 0.86, "under_conduction": 2.35}, "from the edges of amorphous SiO₂, eV": {"over_valence": 1.76, "under_conduction": 5.72}, "eV in a cell of twice the area": 0.87}}, {"charges": "+2/+1", "eV": {"HSE06": 0.97, "HISS": 0.51, "TASK": -0.51, "r²SCAN": -0.04}, "against GaN": {"in the gap": ["HSE06", "HISS"], "under the valence edge": ["TASK", "r²SCAN"]}, "in_HSE06": {"both_charges_can_be_the_lowest": false, "mass_weighted_distortion_angstrom_root_u": 12.3, "note": "The two charges differ in their bonds, so the distortion and any relaxation energy include that rebonding, which may have a barrier.", "from the edges of GaN, eV": {"over_valence": 0.97, "under_conduction": 2.24}, "from the edges of amorphous SiO₂, eV": {"over_valence": 1.86, "under_conduction": 5.61}, "at the fixed atoms of charge +2": {"vertical_level_eV": 1.94, "relaxation_energy_eV": 0.97}, "eV in a cell of twice the area": 0.97}}, {"charges": "+1/0", "eV": {"HSE06": 0.71, "HISS": 1.42, "TASK": 0.07, "r²SCAN": 0.05}, "against GaN": {"in the gap": ["HSE06", "HISS", "TASK", "r²SCAN"]}, "in_HSE06": {"both_charges_can_be_the_lowest": false, "mass_weighted_distortion_angstrom_root_u": 1.8, "from the edges of GaN, eV": {"over_valence": 0.71, "under_conduction": 2.5}, "from the edges of amorphous SiO₂, eV": {"over_valence": 1.61, "under_conduction": 5.87}, "at the fixed atoms of charge +1": {"vertical_level_eV": 1.07, "relaxation_energy_eV": 0.36}, "at the fixed atoms of charge 0": {"vertical_level_eV": 0.36, "relaxation_energy_eV": 0.36}, "eV in a cell of twice the area": 0.72}}, {"charges": "0/−1", "eV": {"HSE06": 1.44, "HISS": 1.72, "TASK": 0.93, "r²SCAN": 0.99}, "against GaN": {"in the gap": ["HSE06", "HISS", "TASK", "r²SCAN"]}, "in_HSE06": {"both_charges_can_be_the_lowest": true, "mass_weighted_distortion_angstrom_root_u": 2.0, "from the edges of GaN, eV": {"over_valence": 1.44, "under_conduction": 1.77}, "from the edges of amorphous SiO₂, eV": {"over_valence": 2.34, "under_conduction": 5.14}, "at the fixed atoms of charge 0": {"vertical_level_eV": 1.99, "relaxation_energy_eV": 0.54}, "at the fixed atoms of charge −1": {"vertical_level_eV": 0.95, "relaxation_energy_eV": 0.49}, "eV in a cell of twice the area": 1.46}}, {"charges": "−1/−2", "eV": {"HSE06": 1.85, "HISS": 2.31, "TASK": 1.35, "r²SCAN": 1.39}, "against GaN": {"in the gap": ["HSE06", "HISS", "TASK", "r²SCAN"]}, "in_HSE06": {"both_charges_can_be_the_lowest": true, "mass_weighted_distortion_angstrom_root_u": 1.8, "from the edges of GaN, eV": {"over_valence": 1.85, "under_conduction": 1.36}, "from the edges of amorphous SiO₂, eV": {"over_valence": 2.74, "under_conduction": 4.73}, "at the fixed atoms of charge −1": {"vertical_level_eV": 2.45, "relaxation_energy_eV": 0.6}, "at the fixed atoms of charge −2": {"vertical_level_eV": 1.36, "relaxation_energy_eV": 0.49}, "eV in a cell of twice the area": 1.85}}, {"charges": "−2/−3", "eV": {"HSE06": 2.36, "HISS": 2.84, "TASK": 1.87, "r²SCAN": 1.86}, "against GaN": {"in the gap": ["HSE06", "HISS", "TASK", "r²SCAN"]}, "in_HSE06": {"both_charges_can_be_the_lowest": true, "mass_weighted_distortion_angstrom_root_u": 1.9, "from the edges of GaN, eV": {"over_valence": 2.36, "under_conduction": 0.85}, "from the edges of amorphous SiO₂, eV": {"over_valence": 3.25, "under_conduction": 4.22}, "at the fixed atoms of charge −2": {"vertical_level_eV": 3.05, "relaxation_energy_eV": 0.7}, "at the fixed atoms of charge −3": {"vertical_level_eV": 1.76, "relaxation_energy_eV": 0.59}, "eV in a cell of twice the area": 2.3}}], "U = E(q+1) + E(q−1) − 2E(q), in eV, by q": {"+3": {"HSE06": 0.91, "HISS": 1.03, "TASK": 1.69, "r²SCAN": 0.91}, "+2": {"HSE06": 0.06, "HISS": -0.82, "TASK": -1.34, "r²SCAN": -0.41}, "+1": {"HSE06": -0.26, "HISS": 0.9, "TASK": 0.58, "r²SCAN": 0.09}, "0": {"HSE06": 0.73, "HISS": 0.3, "TASK": 0.86, "r²SCAN": 0.94}, "−1": {"HSE06": 0.41, "HISS": 0.59, "TASK": 0.41, "r²SCAN": 0.4}, "−2": {"HSE06": 0.51, "HISS": 0.52, "TASK": 0.52, "r²SCAN": 0.47}}, "charge_states": [{"charge": "+4", "formation_energy_eV": {"HSE06": 5.21, "HISS": 4.55, "r²SCAN": 7.52}, "in_HSE06": {"net_spin_moment_mu_B": 1, "atoms": [{"atom": "N103", "bonds_angstrom": {"N67": 1.414, "Ga118": 2.098, "Ga101": 2.162, "Ga117": 2.174}, "bond_angles_degrees": [97.4, 101.3, 101.4, 108.1, 121.9, 123.2], "iao_charge": -0.53, "iao_charge_in_the_clean_stack": -0.85}, {"atom": "N68", "bonds_angstrom": {"N67": 1.438, "Ga93": 2.09, "Ga66": 2.136, "Ga57": 2.171}, "bond_angles_degrees": [98.3, 100.7, 102.4, 108.1, 122.0, 122.0], "iao_charge": -0.54, "iao_charge_in_the_clean_stack": -0.85}, {"atom": "N88", "bonds_angstrom": {"N67": 1.442, "Ga70": 2.07, "Ga105": 2.123, "Ga69": 2.2}, "bond_angles_degrees": [99.3, 101.3, 104.3, 112.3, 113.1, 124.0], "iao_charge": -0.53, "iao_charge_in_the_clean_stack": -0.85}, {"atom": "N67", "bonds_angstrom": {"N103": 1.414, "N68": 1.438, "N88": 1.442}, "bond_angles_degrees": [117.3, 118.2, 118.4], "iao_charge": 0.25, "iao_charge_in_the_clean_stack": -0.85}, {"atom": "Ga51", "bonds_angstrom": {"N36": 1.863, "N35": 1.863, "N52": 1.88}, "bond_angles_degrees": [115.7, 120.6, 121.1], "iao_charge": 0.9, "iao_charge_in_the_clean_stack": 0.85}, {"atom": "Ga65", "bonds_angstrom": {"N50": 1.854, "N83": 1.856, "N84": 1.866}, "bond_angles_degrees": [117.0, 119.2, 119.8], "iao_charge": 0.91, "iao_charge_in_the_clean_stack": 0.86}, {"atom": "Ga85", "bonds_angstrom": {"N98": 1.853, "N76": 1.866, "N87": 1.874}, "bond_angles_degrees": [115.1, 119.7, 121.3], "iao_charge": 0.9, "iao_charge_in_the_clean_stack": 0.85}], "distances_across_the_defect_angstrom": {"N103–N67": 1.41, "N68–N67": 1.44, "N88–N67": 1.44, "N103–N88": 2.44, "N103–N68": 2.45, "N68–N88": 2.47}, "new_bonds_angstrom": {"N67–N68": 1.44, "N67–N88": 1.44, "N67–N103": 1.41}, "broken_bonds_angstrom": {"Ga51–N67": 4.06, "Ga65–N67": 3.95, "N67–Ga85": 3.91}, "largest_move_of_a_host_atom_angstrom": {"within 5 Å": 2.44, "beyond": 0.17}, "hirshfeld_spins": {"N67": 0.41, "N103": 0.13, "N68": 0.1, "N88": 0.09}, "hyperfine_couplings_MHz": [{"atom": "N67", "isotope": "N-14", "isotropic": 62.0, "principal_values": [32.3, 32.3, 121.3]}, {"atom": "Ga93", "isotope": "Ga-69", "isotropic": 63.9, "principal_values": [51.4, 52.3, 87.9]}, {"atom": "Ga118", "isotope": "Ga-69", "isotropic": 29.7, "principal_values": [15.9, 16.9, 56.4]}, {"atom": "N103", "isotope": "N-14", "isotropic": 6.4, "principal_values": [-1.4, -0.7, 21.4]}], "localised_orbitals": [{"eV": 0.95, "spin": "down", "filling": 0.0, "share_on_the_near_atoms": 0.81, "largest_shares": {"N67": 0.31, "N103": 0.1, "N68": 0.08, "N88": 0.08}}, {"eV": 1.47, "spin": "up", "filling": 0.0, "share_on_the_near_atoms": 0.57, "largest_shares": {"Ga85": 0.17, "Ga65": 0.16, "Ga51": 0.14, "N76": 0.04}}, {"eV": 1.56, "spin": "down", "filling": 0.0, "share_on_the_near_atoms": 0.58, "largest_shares": {"Ga85": 0.14, "Ga65": 0.14, "Ga51": 0.12, "N67": 0.08}}], "included_correction_for_periodic_images_eV": 1.28, "near_atoms_angstrom": {"N67": [0.39, 0.15, 0.25], "N68": [1.37, -0.45, -0.61], "N103": [0.15, -0.45, 1.51], "N88": [0.15, 1.57, 0.14], "Ga69": [-1.58, 2.46, -0.89], "Ga66": [1.56, -2.57, -0.81], "Ga57": [1.51, 0.07, -2.72], "Ga117": [-1.57, 0.08, 2.73], "Ga101": [0.04, -2.59, 1.8], "Ga70": [1.68, 2.54, -0.87], "Ga105": [0.06, 2.55, 2.02], "Ga93": [3.26, 0.05, 0.11], "N84": [-0.02, -3.28, 0.01], "Ga118": [1.74, 0.06, 2.78], "Ga85": [-3.52, 0.12, 0.21], "Ga65": [-1.62, -3.05, -0.92], "Ga51": [-1.65, 0.13, -3.26], "N98": [-3.13, -0.66, 1.85], "N87": [-3.14, 1.95, 0.08], "N52": [-1.6, 1.93, -2.73], "N36": [0.0, -0.64, -3.69], "N50": [-1.62, -3.25, -2.77], "N83": [-3.19, -3.27, 0.03], "N76": [-4.76, -0.66, -0.95], "N35": [-3.24, -0.67, -3.83]}}, "change of HSE06's formation energy in a cell of twice the area, eV": -0.01, "higher_forms_without_the_electronic_search": {"HSE06": [{"eV_higher": 0.05, "net_spin_moment_mu_B": 1, "new_bonds_angstrom": {"N67–N88": 1.27, "N67–N103": 1.37}, "broken_bonds_angstrom": {"Ga51–N67": 3.96, "Ga65–N67": 3.75, "N67–Ga85": 3.08, "Ga70–N88": 2.87}}], "r²SCAN": [{"eV_higher": 0.07, "net_spin_moment_mu_B": 1, "new_bonds_angstrom": {"N67–N68": 1.41, "N67–N88": 1.27}, "broken_bonds_angstrom": {"Ga51–N67": 3.24, "Ga65–N67": 3.68, "N67–Ga85": 3.79, "N88–Ga105": 3.03}}, {"eV_higher": 0.12, "net_spin_moment_mu_B": 1, "new_bonds_angstrom": {"N68–N103": 1.4, "N88–N103": 1.28}, "broken_bonds_angstrom": {"Ga69–N88": 2.89, "Ga101–N103": 3.67, "N103–Ga117": 3.76, "N103–Ga118": 3.0}}, {"eV_higher": 0.17, "net_spin_moment_mu_B": 1, "new_bonds_angstrom": {"N67–N68": 1.34, "N67–N103": 1.31}, "broken_bonds_angstrom": {"Ga51–N67": 4.01, "Ga65–N67": 3.65, "N67–Ga85": 3.87}}, {"eV_higher": 0.2, "net_spin_moment_mu_B": 1, "new_bonds_angstrom": {"N67–N103": 1.13}, "broken_bonds_angstrom": {"Ga51–N67": 3.91, "Ga65–N67": 3.46, "N67–Ga85": 3.2, "Ga101–N103": 2.53, "N103–Ga117": 2.66, "N103–Ga118": 2.39}}, {"eV_higher": 0.28, "net_spin_moment_mu_B": 1, "new_bonds_angstrom": {"N68–N103": 1.12}, "broken_bonds_angstrom": {"Ga57–N68": 2.63, "Ga66–N68": 2.49, "N68–Ga93": 2.56, "Ga101–N103": 3.4, "N103–Ga117": 3.69, "N103–Ga118": 3.2}}]}}, {"charge": "+3", "formation_energy_eV": {"HSE06": 5.2, "HISS": 4.85, "r²SCAN": 6.99}, "in_HSE06": {"net_spin_moment_mu_B": 0, "atoms": [{"atom": "N103", "bonds_angstrom": {"N67": 1.38, "Ga118": 2.072, "Ga117": 2.082, "Ga101": 2.138}, "bond_angles_degrees": [97.9, 101.3, 103.9, 107.3, 120.9, 123.3], "iao_charge": -0.5, "iao_charge_in_the_clean_stack": -0.85}, {"atom": "N68", "bonds_angstrom": {"Ga57": 1.863, "Ga66": 1.866, "Ga93": 1.869}, "bond_angles_degrees": [110.4, 111.8, 112.8], "iao_charge": -0.93, "iao_charge_in_the_clean_stack": -0.85}, {"atom": "N88", "bonds_angstrom": {"N67": 1.267, "Ga105": 2.039, "Ga69": 2.098}, "bond_angles_degrees": [111.8, 115.7, 119.2], "iao_charge": -0.37, "iao_charge_in_the_clean_stack": -0.85}, {"atom": "N67", "bonds_angstrom": {"N88": 1.267, "N103": 1.38}, "bond_angles_degrees": [119.7], "iao_charge": 0.1, "iao_charge_in_the_clean_stack": -0.85}, {"atom": "Ga51", "bonds_angstrom": {"N36": 1.862, "N35": 1.876, "N52": 1.889}, "bond_angles_degrees": [117.5, 118.6, 120.0], "iao_charge": 0.91, "iao_charge_in_the_clean_stack": 0.85}, {"atom": "Ga65", "bonds_angstrom": {"N84": 1.863, "N50": 1.864, "N83": 1.873}, "bond_angles_degrees": [117.3, 118.8, 118.9], "iao_charge": 0.9, "iao_charge_in_the_clean_stack": 0.86}, {"atom": "Ga85", "bonds_angstrom": {"N98": 1.862, "N76": 1.873, "N87": 1.879}, "bond_angles_degrees": [116.2, 117.3, 119.4], "iao_charge": 0.88, "iao_charge_in_the_clean_stack": 0.85}, {"atom": "Ga70", "bonds_angstrom": {"N95": 1.861, "N59": 1.865, "N72": 1.891}, "bond_angles_degrees": [115.1, 115.8, 120.3], "iao_charge": 0.91, "iao_charge_in_the_clean_stack": 0.85}], "distances_across_the_defect_angstrom": {"N88–N67": 1.27, "N103–N67": 1.38, "N103–N88": 2.29, "N68–N67": 2.81, "N103–N68": 3.2, "N68–N88": 3.29}, "new_bonds_angstrom": {"N67–N88": 1.27, "N67–N103": 1.38}, "broken_bonds_angstrom": {"Ga51–N67": 3.94, "Ga65–N67": 3.74, "N67–Ga85": 3.0, "Ga70–N88": 2.91}, "largest_move_of_a_host_atom_angstrom": {"within 5 Å": 2.06, "beyond": 0.15}, "localised_orbitals": [{"eV": -0.59, "spin": "both", "filling": 1.0, "share_on_the_near_atoms": 0.74, "largest_shares": {"N68": 0.58}}, {"eV": 1.81, "spin": "both", "filling": 0.0, "share_on_the_near_atoms": 0.75, "largest_shares": {"N67": 0.25, "N88": 0.15, "Ga85": 0.09, "N103": 0.06}}, {"eV": 2.09, "spin": "both", "filling": 0.0, "share_on_the_near_atoms": 0.63, "largest_shares": {"N67": 0.13, "Ga65": 0.12, "Ga51": 0.12, "Ga85": 0.07}}], "included_correction_for_periodic_images_eV": 0.7, "near_atoms_angstrom": {"N67": [-0.47, 0.25, 0.55], "N88": [-0.32, 1.5, 0.45], "N103": [-0.07, -0.4, 1.7], "N68": [1.71, -0.68, -0.96], "Ga69": [-1.62, 2.48, -0.87], "Ga101": [-0.01, -2.54, 1.78], "Ga66": [1.65, -2.54, -0.9], "Ga57": [1.63, -0.04, -2.71], "Ga93": [3.19, -0.04, -0.02], "Ga118": [1.65, 0.09, 2.74], "N84": [0.04, -3.27, 0.0], "Ga117": [-1.69, 0.1, 2.9], "Ga105": [0.0, 2.6, 2.14], "Ga70": [1.9, 2.64, -1.04], "Ga85": [-3.46, 0.12, 0.24], "Ga65": [-1.56, -3.02, -0.92], "Ga51": [-1.57, 0.09, -3.23], "N52": [-1.57, 1.91, -2.71], "N59": [1.61, 1.93, -2.74], "N87": [-3.19, 1.97, 0.11], "N95": [3.23, 1.94, 0.06], "N98": [-3.2, -0.64, 1.93], "N36": [0.06, -0.65, -3.74], "N83": [-3.15, -3.25, 0.04], "N50": [-1.58, -3.25, -2.77], "N76": [-4.69, -0.66, -0.93], "N72": [1.62, 4.5, -0.87], "N35": [-3.18, -0.67, -3.82]}}, "change of HSE06's formation energy in a cell of twice the area, eV": 0.0, "higher_forms_without_the_electronic_search": {"HSE06": [{"eV_higher": 0.28, "net_spin_moment_mu_B": 0, "new_bonds_angstrom": {"N67–N103": 1.12}, "broken_bonds_angstrom": {"Ga51–N67": 3.96, "Ga65–N67": 3.42, "N67–Ga85": 3.35, "Ga101–N103": 2.71, "N103–Ga117": 2.46, "N103–Ga118": 2.35}}], "r²SCAN": [{"eV_higher": 0.1, "net_spin_moment_mu_B": 0, "new_bonds_angstrom": {"N67–N103": 1.16}, "broken_bonds_angstrom": {"Ga51–N67": 3.96, "Ga65–N67": 3.45, "N67–Ga85": 3.35, "Ga101–N103": 2.48, "N103–Ga117": 2.39}}, {"eV_higher": 0.19, "net_spin_moment_mu_B": 0, "new_bonds_angstrom": {"N68–N103": 1.16}, "broken_bonds_angstrom": {"Ga57–N68": 2.39, "Ga66–N68": 2.44, "N68–Ga93": 2.36, "Ga101–N103": 3.42, "N103–Ga117": 3.83, "N103–Ga118": 3.34}}, {"eV_higher": 0.36, "net_spin_moment_mu_B": 0, "new_bonds_angstrom": {"N67–N68": 1.4, "N67–N88": 1.31, "N67–N103": 1.39}, "broken_bonds_angstrom": {"Ga51–N67": 3.88, "Ga65–N67": 3.74, "N67–Ga85": 3.71, "Ga69–N88": 2.78}}, {"eV_higher": 0.45, "net_spin_moment_mu_B": 0, "new_bonds_angstrom": {"N67–N68": 1.39, "N68–N88": 1.32, "N68–N103": 1.4}, "broken_bonds_angstrom": {"Ga51–N67": 2.37, "Ga57–N68": 3.77, "Ga66–N68": 3.7, "N68–Ga93": 3.75, "Ga70–N88": 2.76}}, {"eV_higher": 3.19, "net_spin_moment_mu_B": 0, "new_bonds_angstrom": {"N67–N76": 1.66}, "broken_bonds_angstrom": {"N76–Ga94": 3.0}}]}}, {"charge": "+2", "formation_energy_eV": {"HSE06": 6.11, "HISS": 6.18, "r²SCAN": 7.36}, "in_HSE06": {"net_spin_moment_mu_B": 1, "atoms": [{"atom": "N103", "bonds_angstrom": {"N67": 1.423, "Ga118": 2.057, "Ga117": 2.149, "Ga101": 2.154}, "bond_angles_degrees": [97.3, 103.3, 103.5, 107.1, 120.8, 122.2], "iao_charge": -0.53, "iao_charge_in_the_clean_stack": -0.85}, {"atom": "N68", "bonds_angstrom": {"N67": 1.434, "Ga93": 2.073, "Ga66": 2.138, "Ga57": 2.148}, "bond_angles_degrees": [97.7, 102.1, 103.3, 108.2, 121.2, 121.6], "iao_charge": -0.54, "iao_charge_in_the_clean_stack": -0.85}, {"atom": "N88", "bonds_angstrom": {"N67": 1.425, "Ga70": 2.052, "Ga105": 2.087, "Ga69": 2.274}, "bond_angles_degrees": [98.2, 100.0, 104.3, 112.9, 114.2, 124.4], "iao_charge": -0.53, "iao_charge_in_the_clean_stack": -0.85}, {"atom": "N67", "bonds_angstrom": {"N103": 1.423, "N88": 1.425, "N68": 1.434}, "bond_angles_degrees": [117.4, 118.0, 119.0], "iao_charge": 0.27, "iao_charge_in_the_clean_stack": -0.85}, {"atom": "Ga51", "bonds_angstrom": {"N36": 1.943, "N35": 1.947, "N52": 1.956}, "bond_angles_degrees": [105.3, 110.8, 111.4], "iao_charge": 0.68, "iao_charge_in_the_clean_stack": 0.85}, {"atom": "Ga65", "bonds_angstrom": {"N50": 1.93, "N83": 1.935, "N84": 1.97}, "bond_angles_degrees": [105.3, 106.9, 109.5], "iao_charge": 0.66, "iao_charge_in_the_clean_stack": 0.86}, {"atom": "Ga85", "bonds_angstrom": {"N76": 1.945, "N98": 1.951, "N87": 1.974}, "bond_angles_degrees": [102.1, 109.7, 110.5], "iao_charge": 0.64, "iao_charge_in_the_clean_stack": 0.85}], "distances_across_the_defect_angstrom": {"N103–N67": 1.42, "N88–N67": 1.42, "N68–N67": 1.43, "N103–N88": 2.43, "N103–N68": 2.45, "N68–N88": 2.46}, "new_bonds_angstrom": {"N67–N68": 1.43, "N67–N88": 1.42, "N67–N103": 1.42}, "broken_bonds_angstrom": {"Ga51–N67": 3.71, "Ga65–N67": 3.63, "N67–Ga85": 3.59}, "largest_move_of_a_host_atom_angstrom": {"within 5 Å": 2.48, "beyond": 0.09}, "hirshfeld_spins": {"N67": 0.42, "N88": 0.11, "N103": 0.1, "N68": 0.09}, "hyperfine_couplings_MHz": [{"atom": "N67", "isotope": "N-14", "isotropic": 67.1, "principal_values": [36.1, 36.1, 129.0]}, {"atom": "Ga93", "isotope": "Ga-69", "isotropic": 72.7, "principal_values": [60.5, 61.5, 95.9]}, {"atom": "Ga118", "isotope": "Ga-69", "isotropic": 57.4, "principal_values": [44.7, 45.8, 81.8]}, {"atom": "N88", "isotope": "N-14", "isotropic": 6.3, "principal_values": [-0.2, 0.4, 18.6]}], "localised_orbitals": [{"eV": -0.44, "spin": "down", "filling": 1.0, "share_on_the_near_atoms": 0.49, "largest_shares": {"Ga85": 0.15, "Ga65": 0.15, "Ga51": 0.13, "N76": 0.06}}, {"eV": -0.19, "spin": "up", "filling": 1.0, "share_on_the_near_atoms": 0.61, "largest_shares": {"N67": 0.17, "N88": 0.08, "N103": 0.07, "N68": 0.07}}, {"eV": 1.76, "spin": "down", "filling": 0.0, "share_on_the_near_atoms": 0.81, "largest_shares": {"N67": 0.36, "N88": 0.1, "N103": 0.09, "N68": 0.08}}], "included_correction_for_periodic_images_eV": 0.36, "near_atoms_angstrom": {"N67": [0.42, 0.17, 0.27], "N68": [1.39, -0.44, -0.59], "N88": [0.18, 1.57, 0.16], "N103": [0.17, -0.44, 1.53], "Ga57": [1.49, 0.05, -2.68], "Ga69": [-1.6, 2.49, -0.9], "Ga66": [1.53, -2.57, -0.8], "Ga117": [-1.57, 0.07, 2.68], "Ga101": [0.03, -2.58, 1.76], "Ga85": [-3.13, -0.1, -0.09], "Ga70": [1.67, 2.55, -0.86], "Ga65": [-1.68, -2.53, -0.96], "N84": [-0.09, -3.21, -0.02], "Ga105": [0.07, 2.56, 1.99], "Ga51": [-1.7, -0.08, -2.77], "Ga118": [1.74, 0.07, 2.77], "Ga93": [3.28, 0.05, 0.1], "N87": [-3.12, 1.87, 0.06], "N98": [-3.11, -0.66, 1.78], "N52": [-1.6, 1.87, -2.7], "N36": [-0.04, -0.65, -3.61], "N50": [-1.64, -3.25, -2.74], "N83": [-3.19, -3.27, 0.0], "N76": [-4.78, -0.68, -0.95], "N35": [-3.24, -0.69, -3.79]}}, "change of HSE06's formation energy in a cell of twice the area, eV": 0.0, "higher_forms_without_the_electronic_search": {"HSE06": [{"eV_higher": 0.04, "net_spin_moment_mu_B": 1, "new_bonds_angstrom": {"N67–N88": 1.43, "N67–N103": 1.43}, "broken_bonds_angstrom": {"Ga51–N67": 3.81, "Ga65–N67": 3.76, "N67–Ga85": 2.92}}], "r²SCAN": [{"eV_higher": 0.13, "net_spin_moment_mu_B": 1, "new_bonds_angstrom": {"N67–N68": 1.45, "N68–N88": 1.45, "N68–N103": 1.44}, "broken_bonds_angstrom": {"Ga57–N68": 3.58, "Ga66–N68": 3.56, "N68–Ga93": 3.59}}, {"eV_higher": 0.17, "net_spin_moment_mu_B": 1, "new_bonds_angstrom": {"N67–N103": 1.18}, "broken_bonds_angstrom": {"Ga51–N67": 3.8, "Ga65–N67": 3.29, "N67–Ga85": 3.19, "Ga101–N103": 2.41}}, {"eV_higher": 0.27, "net_spin_moment_mu_B": 1, "new_bonds_angstrom": {"N68–N103": 1.17}, "broken_bonds_angstrom": {"Ga66–N68": 2.4, "Ga101–N103": 3.26, "N103–Ga117": 3.7, "N103–Ga118": 3.18}}, {"eV_higher": 1.46, "net_spin_moment_mu_B": 1, "new_bonds_angstrom": {"N67–N76": 1.67}, "broken_bonds_angstrom": {"N76–Ga94": 2.98}}]}}, {"charge": "+1", "formation_energy_eV": {"HSE06": 7.08, "HISS": 6.7, "r²SCAN": 7.33}, "in_HSE06": {"net_spin_moment_mu_B": 0, "atoms": [{"atom": "N103", "bonds_angstrom": {"Ga118": 1.941, "Ga117": 1.948, "Ga101": 1.954}, "bond_angles_degrees": [114.8, 115.2, 115.7], "iao_charge": -0.58, "iao_charge_in_the_clean_stack": -0.85}, {"atom": "N68", "bonds_angstrom": {"Ga93": 1.941, "Ga57": 1.944, "Ga66": 1.947}, "bond_angles_degrees": [114.4, 116.1, 116.5], "iao_charge": -0.58, "iao_charge_in_the_clean_stack": -0.85}, {"atom": "N88", "bonds_angstrom": {"Ga70": 1.95, "Ga69": 1.95, "Ga105": 1.956}, "bond_angles_degrees": [113.9, 116.8, 117.4], "iao_charge": -0.58, "iao_charge_in_the_clean_stack": -0.85}, {"atom": "N67", "bonds_angstrom": {"Ga85": 1.939, "Ga65": 1.947, "Ga51": 1.951}, "bond_angles_degrees": [114.6, 115.9, 117.7], "iao_charge": -0.58, "iao_charge_in_the_clean_stack": -0.85}], "distances_across_the_defect_angstrom": {"N103–N88": 3.52, "N103–N68": 3.58, "N68–N88": 3.61, "N103–N67": 3.64, "N68–N67": 3.64, "N88–N67": 3.64}, "largest_move_of_a_host_atom_angstrom": {"within 5 Å": 0.28, "beyond": 0.04}, "hirshfeld_spins": {"N67": 0.76, "N68": -0.76, "N103": -0.76, "N88": 0.76}, "localised_orbitals": [{"eV": 1.27, "spin": "up", "filling": 0.0, "share_on_the_near_atoms": 0.82, "largest_shares": {"N68": 0.39, "N103": 0.3}}, {"eV": 1.28, "spin": "down", "filling": 0.0, "share_on_the_near_atoms": 0.81, "largest_shares": {"N88": 0.35, "N67": 0.34}}, {"eV": 1.73, "spin": "down", "filling": 0.0, "share_on_the_near_atoms": 0.82, "largest_shares": {"N67": 0.38, "N88": 0.35}}], "included_correction_for_periodic_images_eV": 0.09, "near_atoms_angstrom": {"N103": [0.01, -0.7, 2.06], "N88": [0.01, 2.2, 0.09], "N68": [1.82, -0.71, -1.02], "N67": [-1.82, -0.73, -1.08], "Ga69": [-1.62, 2.59, -0.92], "Ga70": [1.65, 2.59, -0.9], "Ga85": [-3.21, 0.02, 0.04], "Ga66": [1.61, -2.64, -0.86], "Ga57": [1.59, 0.03, -2.8], "Ga101": [0.01, -2.64, 1.84], "Ga118": [1.66, 0.04, 2.76], "N84": [0.0, -3.23, 0.01], "Ga65": [-1.59, -2.66, -0.93], "Ga117": [-1.63, 0.05, 2.8], "Ga93": [3.27, 0.02, 0.05], "Ga105": [0.01, 2.61, 2.0], "Ga51": [-1.61, 0.01, -2.88]}}, "change of HSE06's formation energy in a cell of twice the area, eV": 0.0, "higher_forms_without_the_electronic_search": {"HSE06": [{"eV_higher": 0.06, "net_spin_moment_mu_B": 4}], "r²SCAN": [{"eV_higher": 0.07, "net_spin_moment_mu_B": 4}, {"eV_higher": 0.46, "net_spin_moment_mu_B": 0, "new_bonds_angstrom": {"N67–N68": 1.56, "N67–N88": 1.6, "N67–N103": 1.52}, "broken_bonds_angstrom": {"Ga51–N67": 3.43, "Ga65–N67": 3.37, "N67–Ga85": 3.32}}, {"eV_higher": 0.52, "net_spin_moment_mu_B": 0, "new_bonds_angstrom": {"N68–N103": 1.24}, "broken_bonds_angstrom": {"Ga57–N68": 3.39, "N103–Ga117": 3.38}}, {"eV_higher": 0.58, "net_spin_moment_mu_B": 0, "new_bonds_angstrom": {"N67–N68": 1.57, "N68–N88": 1.6, "N68–N103": 1.53}, "broken_bonds_angstrom": {"Ga57–N68": 3.33, "Ga66–N68": 3.34, "N68–Ga93": 3.36}}, {"eV_higher": 0.63, "net_spin_moment_mu_B": 0, "new_bonds_angstrom": {"N68–N103": 1.17}, "broken_bonds_angstrom": {"Ga66–N68": 2.4, "Ga101–N103": 3.13, "N103–Ga117": 3.58, "N103–Ga118": 3.1}}, {"eV_higher": 0.81, "net_spin_moment_mu_B": 2, "new_bonds_angstrom": {"N67–N88": 1.44, "N67–N103": 1.44}, "broken_bonds_angstrom": {"Ga51–N67": 3.59, "Ga65–N67": 3.53, "N67–Ga85": 2.8}}, {"eV_higher": 0.84, "net_spin_moment_mu_B": 2, "new_bonds_angstrom": {"N67–N68": 1.43, "N67–N103": 1.42}, "broken_bonds_angstrom": {"Ga51–N67": 3.66, "Ga65–N67": 3.42, "N67–Ga85": 3.57}}, {"eV_higher": 1.38, "net_spin_moment_mu_B": 0}, {"eV_higher": 2.03, "net_spin_moment_mu_B": 0, "new_bonds_angstrom": {"N67–N76": 1.67}, "broken_bonds_angstrom": {"N76–Ga94": 2.99}}]}}, {"charge": "0", "formation_energy_eV": {"HSE06": 7.8, "HISS": 8.11, "r²SCAN": 7.38}, "in_HSE06": {"net_spin_moment_mu_B": 3, "atoms": [{"atom": "N103", "bonds_angstrom": {"Ga118": 1.921, "Ga117": 1.928, "Ga101": 1.932}, "bond_angles_degrees": [114.1, 114.5, 114.8], "iao_charge": -0.65, "iao_charge_in_the_clean_stack": -0.85}, {"atom": "N68", "bonds_angstrom": {"Ga93": 1.914, "Ga57": 1.914, "Ga66": 1.917}, "bond_angles_degrees": [113.3, 114.7, 114.8], "iao_charge": -0.69, "iao_charge_in_the_clean_stack": -0.85}, {"atom": "N88", "bonds_angstrom": {"Ga69": 1.926, "Ga70": 1.927, "Ga105": 1.933}, "bond_angles_degrees": [113.3, 115.6, 116.5], "iao_charge": -0.65, "iao_charge_in_the_clean_stack": -0.85}, {"atom": "N67", "bonds_angstrom": {"Ga85": 1.921, "Ga65": 1.928, "Ga51": 1.929}, "bond_angles_degrees": [114.0, 115.4, 116.7], "iao_charge": -0.64, "iao_charge_in_the_clean_stack": -0.85}], "distances_across_the_defect_angstrom": {"N103–N88": 3.42, "N103–N68": 3.45, "N68–N88": 3.49, "N68–N67": 3.53, "N103–N67": 3.55, "N88–N67": 3.55}, "largest_move_of_a_host_atom_angstrom": {"within 5 Å": 0.23, "beyond": 0.03}, "hirshfeld_spins": {"N67": 0.64, "N103": 0.62, "N88": 0.62, "N68": 0.54}, "hyperfine_couplings_MHz": [{"atom": "N103", "isotope": "N-14", "isotropic": 13.1, "principal_values": [2.2, 2.2, 34.8]}, {"atom": "N67", "isotope": "N-14", "isotropic": 12.3, "principal_values": [1.1, 1.2, 34.6]}, {"atom": "N88", "isotope": "N-14", "isotropic": 12.9, "principal_values": [2.1, 2.1, 34.5]}, {"atom": "N68", "isotope": "N-14", "isotropic": 12.8, "principal_values": [3.3, 3.3, 31.7]}], "localised_orbitals": [{"eV": 0.51, "spin": "down", "filling": 1.0, "share_on_the_near_atoms": 0.78, "largest_shares": {"N68": 0.23, "N88": 0.16, "N103": 0.15, "N67": 0.14}}, {"eV": 1.79, "spin": "down", "filling": 0.0, "share_on_the_near_atoms": 0.83, "largest_shares": {"N68": 0.4, "N88": 0.13, "N67": 0.12, "N103": 0.07}}, {"eV": 1.93, "spin": "down", "filling": 0.0, "share_on_the_near_atoms": 0.82, "largest_shares": {"N67": 0.44, "N88": 0.18, "N68": 0.07}}, {"eV": 1.97, "spin": "down", "filling": 0.0, "share_on_the_near_atoms": 0.82, "largest_shares": {"N103": 0.46, "N88": 0.25}}], "included_correction_for_periodic_images_eV": 0.0, "near_atoms_angstrom": {"N68": [1.75, -0.7, -0.97], "N103": [0.01, -0.7, 2.01], "N88": [0.0, 2.13, 0.08], "N67": [-1.77, -0.72, -1.06], "Ga69": [-1.6, 2.56, -0.9], "Ga70": [1.62, 2.56, -0.88], "Ga57": [1.58, 0.01, -2.74], "Ga66": [1.59, -2.6, -0.86], "Ga85": [-3.18, 0.0, 0.03], "Ga118": [1.64, 0.02, 2.73], "Ga101": [0.01, -2.62, 1.82], "Ga117": [-1.6, 0.03, 2.77], "Ga65": [-1.58, -2.63, -0.92], "Ga93": [3.22, 0.0, 0.03], "Ga105": [0.01, 2.58, 1.96], "Ga51": [-1.6, 0.0, -2.84], "N84": [0.0, -3.26, 0.01]}}, "change of HSE06's formation energy in a cell of twice the area, eV": 0.0, "higher_forms_without_the_electronic_search": {"HSE06": [{"eV_higher": 0.05, "net_spin_moment_mu_B": 1}], "r²SCAN": [{"eV_higher": 0.13, "net_spin_moment_mu_B": 1}]}}, {"charge": "−1", "formation_energy_eV": {"HSE06": 9.24, "HISS": 9.83, "r²SCAN": 8.37}, "in_HSE06": {"net_spin_moment_mu_B": 2, "atoms": [{"atom": "N103", "bonds_angstrom": {"Ga118": 1.862, "Ga117": 1.874, "Ga101": 1.878}, "bond_angles_degrees": [111.6, 112.6, 113.3], "iao_charge": -0.89, "iao_charge_in_the_clean_stack": -0.85}, {"atom": "N68", "bonds_angstrom": {"Ga57": 1.925, "Ga93": 1.927, "Ga66": 1.933}, "bond_angles_degrees": [114.9, 116.4, 117.5], "iao_charge": -0.58, "iao_charge_in_the_clean_stack": -0.85}, {"atom": "N88", "bonds_angstrom": {"Ga70": 1.93, "Ga69": 1.935, "Ga105": 1.94}, "bond_angles_degrees": [114.4, 116.7, 117.9], "iao_charge": -0.58, "iao_charge_in_the_clean_stack": -0.85}, {"atom": "N67", "bonds_angstrom": {"Ga51": 1.854, "Ga85": 1.866, "Ga65": 1.869}, "bond_angles_degrees": [111.0, 114.4, 115.6], "iao_charge": -0.9, "iao_charge_in_the_clean_stack": -0.85}], "distances_across_the_defect_angstrom": {"N103–N88": 3.4, "N103–N68": 3.45, "N103–N67": 3.46, "N68–N67": 3.53, "N88–N67": 3.54, "N68–N88": 3.61}, "largest_move_of_a_host_atom_angstrom": {"within 5 Å": 0.26, "beyond": 0.06}, "hirshfeld_spins": {"N88": 0.74, "N68": 0.73}, "hyperfine_couplings_MHz": [{"atom": "N88", "isotope": "N-14", "isotropic": 19.1, "principal_values": [-0.3, -0.1, 57.6]}, {"atom": "N68", "isotope": "N-14", "isotropic": 18.8, "principal_values": [-0.4, -0.3, 57.0]}, {"atom": "N103", "isotope": "N-14", "isotropic": 5.7, "principal_values": [3.4, 3.7, 10.2]}, {"atom": "N67", "isotope": "N-14", "isotropic": 2.6, "principal_values": [1.1, 1.4, 5.2]}], "localised_orbitals": [{"eV": 0.51, "spin": "down", "filling": 1.0, "share_on_the_near_atoms": 0.74, "largest_shares": {"N67": 0.3, "N103": 0.24, "N68": 0.05}}, {"eV": 0.51, "spin": "up", "filling": 1.0, "share_on_the_near_atoms": 0.71, "largest_shares": {"N103": 0.32, "N67": 0.26}}, {"eV": 0.89, "spin": "up", "filling": 1.0, "share_on_the_near_atoms": 0.76, "largest_shares": {"N67": 0.36, "N103": 0.28}}, {"eV": 1.15, "spin": "down", "filling": 1.0, "share_on_the_near_atoms": 0.78, "largest_shares": {"N103": 0.35, "N67": 0.32}}, {"eV": 2.28, "spin": "down", "filling": 0.0, "share_on_the_near_atoms": 0.82, "largest_shares": {"N68": 0.42, "N88": 0.2, "N103": 0.07}}, {"eV": 2.57, "spin": "down", "filling": 0.0, "share_on_the_near_atoms": 0.82, "largest_shares": {"N88": 0.47, "N68": 0.25}}], "included_correction_for_periodic_images_eV": 0.09, "near_atoms_angstrom": {"N103": [0.03, -0.66, 1.94], "N67": [-1.71, -0.69, -1.05], "N88": [0.0, 2.19, 0.08], "N68": [1.82, -0.73, -1.01], "Ga101": [0.01, -2.53, 1.81], "Ga85": [-3.12, -0.04, -0.01], "Ga117": [-1.54, 0.0, 2.73], "Ga65": [-1.59, -2.55, -0.92], "Ga69": [-1.62, 2.55, -0.91], "Ga118": [1.58, -0.01, 2.73], "Ga70": [1.63, 2.57, -0.88], "Ga57": [1.56, 0.01, -2.77], "Ga66": [1.58, -2.64, -0.85], "Ga51": [-1.62, -0.03, -2.78], "Ga93": [3.24, 0.0, 0.06], "Ga105": [0.01, 2.58, 1.98], "N84": [-0.01, -3.26, 0.01]}}, "change of HSE06's formation energy in a cell of twice the area, eV": 0.02, "higher_forms_without_the_electronic_search": {"r²SCAN": [{"eV_higher": 0.62, "net_spin_moment_mu_B": 0}, {"eV_higher": 2.25, "net_spin_moment_mu_B": 0, "new_bonds_angstrom": {"N88–N107": 1.67, "N103–Ga105": 2.14}, "broken_bonds_angstrom": {"Ga105–N107": 2.68}}]}}, {"charge": "−2", "formation_energy_eV": {"HSE06": 11.09, "HISS": 12.15, "r²SCAN": 9.76}, "in_HSE06": {"net_spin_moment_mu_B": 1, "atoms": [{"atom": "N103", "bonds_angstrom": {"Ga118": 1.851, "Ga117": 1.852, "Ga101": 1.866}, "bond_angles_degrees": [113.1, 113.8, 115.5], "iao_charge": -0.91, "iao_charge_in_the_clean_stack": -0.85}, {"atom": "N68", "bonds_angstrom": {"Ga57": 1.845, "Ga93": 1.849, "Ga66": 1.861}, "bond_angles_degrees": [112.7, 114.2, 115.7], "iao_charge": -0.91, "iao_charge_in_the_clean_stack": -0.85}, {"atom": "N88", "bonds_angstrom": {"Ga69": 1.93, "Ga70": 1.93, "Ga105": 1.934}, "bond_angles_degrees": [114.6, 117.1, 118.0], "iao_charge": -0.57, "iao_charge_in_the_clean_stack": -0.85}, {"atom": "N67", "bonds_angstrom": {"Ga51": 1.845, "Ga85": 1.851, "Ga65": 1.861}, "bond_angles_degrees": [112.4, 114.7, 117.1], "iao_charge": -0.91, "iao_charge_in_the_clean_stack": -0.85}], "distances_across_the_defect_angstrom": {"N103–N88": 3.45, "N103–N68": 3.45, "N68–N67": 3.5, "N103–N67": 3.51, "N68–N88": 3.53, "N88–N67": 3.56}, "largest_move_of_a_host_atom_angstrom": {"within 5 Å": 0.24, "beyond": 0.05}, "hirshfeld_spins": {"N88": 0.75}, "hyperfine_couplings_MHz": [{"atom": "N88", "isotope": "N-14", "isotropic": 39.1, "principal_values": [-0.1, -0.1, 117.5]}, {"atom": "Ga70", "isotope": "Ga-69", "isotropic": -101.0, "principal_values": [-102.8, -101.7, -98.5]}, {"atom": "Ga69", "isotope": "Ga-69", "isotropic": -100.1, "principal_values": [-102.1, -100.6, -97.5]}, {"atom": "N107", "isotope": "N-14", "isotropic": 5.7, "principal_values": [3.4, 3.5, 10.2]}], "localised_orbitals": [{"eV": 1.41, "spin": "up", "filling": 1.0, "share_on_the_near_atoms": 0.79, "largest_shares": {"N103": 0.32, "N67": 0.22, "N68": 0.14}}, {"eV": 1.48, "spin": "down", "filling": 1.0, "share_on_the_near_atoms": 0.8, "largest_shares": {"N67": 0.27, "N103": 0.25, "N68": 0.16}}, {"eV": 1.51, "spin": "up", "filling": 1.0, "share_on_the_near_atoms": 0.77, "largest_shares": {"N68": 0.3, "N67": 0.23, "N103": 0.14}}, {"eV": 1.58, "spin": "down", "filling": 1.0, "share_on_the_near_atoms": 0.78, "largest_shares": {"N68": 0.29, "N103": 0.2, "N67": 0.18}}, {"eV": 2.93, "spin": "down", "filling": 0.0, "share_on_the_near_atoms": 0.81, "largest_shares": {"N88": 0.68}}], "included_correction_for_periodic_images_eV": 0.35, "near_atoms_angstrom": {"N103": [0.0, -0.68, 2.0], "N68": [1.75, -0.69, -0.98], "N67": [-1.74, -0.7, -1.05], "N88": [0.0, 2.19, 0.08], "Ga101": [0.01, -2.53, 1.8], "Ga66": [1.58, -2.54, -0.86], "Ga57": [1.58, -0.02, -2.69], "Ga85": [-3.12, -0.04, -0.01], "Ga65": [-1.58, -2.55, -0.92], "Ga118": [1.58, -0.02, 2.71], "Ga69": [-1.62, 2.54, -0.91], "Ga70": [1.63, 2.54, -0.89], "Ga117": [-1.55, -0.01, 2.75], "Ga93": [3.18, -0.04, 0.0], "Ga51": [-1.6, -0.04, -2.77], "Ga105": [0.01, 2.57, 1.98], "N84": [0.0, -3.26, 0.0]}}, "change of HSE06's formation energy in a cell of twice the area, eV": 0.02, "higher_forms_without_the_electronic_search": {"r²SCAN": [{"eV_higher": 0.06, "net_spin_moment_mu_B": 1}]}}, {"charge": "−3", "formation_energy_eV": {"HSE06": 13.45, "HISS": 14.98, "r²SCAN": 11.62}, "in_HSE06": {"net_spin_moment_mu_B": 0, "atoms": [{"atom": "N103", "bonds_angstrom": {"Ga118": 1.843, "Ga117": 1.843, "Ga101": 1.852}, "bond_angles_degrees": [115.3, 115.5, 116.4], "iao_charge": -0.92, "iao_charge_in_the_clean_stack": -0.85}, {"atom": "N68", "bonds_angstrom": {"Ga57": 1.837, "Ga93": 1.844, "Ga66": 1.851}, "bond_angles_degrees": [114.6, 115.4, 116.3], "iao_charge": -0.92, "iao_charge_in_the_clean_stack": -0.85}, {"atom": "N88", "bonds_angstrom": {"Ga69": 1.849, "Ga70": 1.851, "Ga105": 1.853}, "bond_angles_degrees": [113.3, 115.0, 116.3], "iao_charge": -0.91, "iao_charge_in_the_clean_stack": -0.85}, {"atom": "N67", "bonds_angstrom": {"Ga51": 1.837, "Ga85": 1.846, "Ga65": 1.852}, "bond_angles_degrees": [114.2, 116.7, 116.8], "iao_charge": -0.92, "iao_charge_in_the_clean_stack": -0.85}], "distances_across_the_defect_angstrom": {"N103–N88": 3.46, "N103–N68": 3.52, "N68–N88": 3.53, "N88–N67": 3.55, "N68–N67": 3.56, "N103–N67": 3.59}, "largest_move_of_a_host_atom_angstrom": {"within 5 Å": 0.25, "beyond": 0.06}, "localised_orbitals": [{"eV": 1.15, "spin": "both", "filling": 1.0, "share_on_the_near_atoms": 0.73, "largest_shares": {"N68": 0.17, "N103": 0.16, "N67": 0.16, "N88": 0.14}}, {"eV": 1.87, "spin": "both", "filling": 1.0, "share_on_the_near_atoms": 0.8, "largest_shares": {"N67": 0.31, "N68": 0.16, "N103": 0.13, "N88": 0.1}}, {"eV": 1.97, "spin": "both", "filling": 1.0, "share_on_the_near_atoms": 0.79, "largest_shares": {"N103": 0.39, "N88": 0.17, "N68": 0.08}}, {"eV": 1.99, "spin": "both", "filling": 1.0, "share_on_the_near_atoms": 0.77, "largest_shares": {"N88": 0.26, "N68": 0.26, "N67": 0.15}}], "included_correction_for_periodic_images_eV": 0.81, "near_atoms_angstrom": {"N88": [0.0, 2.1, 0.08], "N68": [1.78, -0.74, -0.99], "N103": [0.0, -0.74, 2.05], "N67": [-1.78, -0.75, -1.07], "Ga69": [-1.54, 2.52, -0.86], "Ga70": [1.55, 2.52, -0.84], "Ga57": [1.58, -0.02, -2.67], "Ga85": [-3.11, -0.04, -0.01], "Ga118": [1.57, -0.02, 2.7], "Ga66": [1.58, -2.57, -0.85], "Ga101": [0.01, -2.57, 1.8], "Ga117": [-1.54, -0.01, 2.74], "Ga65": [-1.57, -2.58, -0.91], "Ga93": [3.17, -0.04, 0.0], "Ga105": [0.01, 2.55, 1.88], "Ga51": [-1.59, -0.04, -2.75], "N84": [-0.01, -3.3, 0.0]}}, "change of HSE06's formation energy in a cell of twice the area, eV": -0.04}], "to_add_to_HSE06's_formation_energies_eV": {"with Ga from GaN that is in equilibrium with the element N": -1.12}, "agreement_of_the_functionals": {"formation_energies_of_one_sign": "8 of 8"}, "run_times": ["r²SCAN relaxation in our DFT code, 45 runs (268 to 269 atoms): 61 to 540 s each on 16 vCPUs (AMD EPYC).", "search of the defect's forms with the learned potential PET-MAD, 2 runs (268 atoms): 296 to 442 s each on 16 vCPUs (AMD EPYC).", "r²SCAN single point with a search for lower states in our DFT code, 5 runs (268 to 269 atoms): 136 to 734 s each on 16 vCPUs (AMD EPYC).", "r²SCAN rough single points on the proposed forms in our DFT code, 4 runs (268 atoms): 68 to 165 s each on 16 vCPUs (AMD EPYC).", "r²SCAN relaxation in our DFT code, 11 runs (268 atoms): 14 to 27 s each on one H200.", "relaxations with a learned potential, and not DFT, 16 runs (268 atoms): 6 to 14 s each on one shared H100.", "r²SCAN single point with a search for lower states in our DFT code, 3 runs (268 atoms): 19 to 29 s each on one H200.", "r²SCAN single point with a search for lower states in our DFT code, 4 runs (268 atoms): 13 to 16 s each on one H100.", "r²SCAN relaxation in our DFT code, 11 runs (268 atoms): 14 to 26 s each on one H100.", "HSE06 relaxation in our DFT code, 3 runs (268 to 269 atoms): 271 to 650 s each on 16 vCPUs (AMD EPYC).", "HSE06 single point with a search for lower states in our DFT code, 8 runs (268 to 269 atoms): 43 to 149 s each on one H200.", "HSE06 relaxation in our DFT code, 15 runs (268 to 537 atoms): 19 to 79 s each on one H100.", "HSE06 relaxation in our DFT code, 5 runs (268 to 538 atoms): 37 to 74 s each on one H200.", "HSE06 single point with a search for lower states in our DFT code, 14 runs (268 atoms): 43 to 161 s each on one H100.", "HISS single point with a search for lower states in our DFT code, 5 runs (268 atoms): 58 to 153 s each on one H100.", "HISS single point with a search for lower states in our DFT code, 4 runs (268 to 269 atoms): 64 to 164 s each on one H200.", "TASK single point with a search for lower states in our DFT code, 4 runs (268 atoms): 13 to 40 s each on one H100.", "TASK single point with a search for lower states in our DFT code, 5 runs (268 to 269 atoms): 142 to 558 s each on 16 vCPUs (AMD EPYC)."]}